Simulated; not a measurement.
{"step": "Si2H6* → SiH3SiH2* + H*", "covered_by": "F*, 14 in the cell, or 12.8 a nm²", "face": "Ir(211)", "about": "Part of a network of reactions for the thermal atomic layer deposition of Ir on itself. The slab was cut from the crystal at rev-vdW-DF2's lattice (a = 3.859 Å), and is 8.5 Å thick, with its lowest 50% of atoms held. It has (111) terraces three atoms wide, between (100) steps. In rev-vdW-DF2's tests of this slab with Cl, CO and an adatom, a finer k-mesh than the energies' moved an energy of adsorption by up to 0.008 eV (0.4%), a wider cell (where the site was the same) by 0.009 eV (0.5%), and more held layers by 0.02 eV (1.2%), where the percentages are of those energies' mean size.", "method": "Plane-wave PAW DFT in our DFT code. rev-vdW-DF2 made the structures and vibrations, from starts that learned potentials proposed, and r²SCAN+rVV10, optB88-vdW and RPBE are single points on those structures. optB88-vdW is close kin to rev-vdW-DF2, so their agreement shows little. RPBE has no dispersion, so it binds large fragments too weakly, to the slab and to each other. A star marks what is adsorbed. Energies are electronic, with no zero-point energy unless they say so. PET-MAD ran with D3 dispersion. The slab is Ir72, with its lowest 36 atoms held, in a cell of 1.09 nm² by 27.5 Å, with a dipole correction. Its k-mesh is 2×2 shifted for structures and 3×3 shifted for energies, which are extrapolated from a Gaussian smearing of 0.2 eV. Each energy had a search for lower electronic states. rev-vdW-DF2's also tested for a magnet, and the other methods have spin only where it found one. In a bond or a structure the slab's atoms are marked (s) and the layer's (l), and z is from the slab's highest atom under the layer alone. Atoms count as bonded within 1.22 times the sum of their covalent radii plus 0.1 Å, and hollows of different stacking aren't told apart. Wavenumbers are with the slab held still, so by the reduced mass the stretch of a bond to one of its atoms is too low, by up to about half where that atom is much the lighter. The layer is held still too, so the stretch of a heavy atom's bond to one of its light atoms can be several times too low. The layer's copies are spectators, and whatever the equation names is added to them. Every structure has that same count, which stay whole on the slab but are arranged anew, and its energy is taken against the layer alone, as its own search arranged it, which needn't be the lowest way. What is added can squeeze the spectators into the rest of a small cell, which can cost more than on a wide face at this coverage. Only a metal atom that is added, bare or in a complex, may bond to spectators, and not if one of its ligands is their like. Any other bond to one counts as another species, and so as another step. Whether such a layer would form, or last at a process's temperature, isn't tested here. Each reactant and product is at its lowest found, in a cell of its own with the whole layer. But Si2H6* was sought by landing the free molecule, so a lower form may lie behind a barrier. A path may pass through such a form, and the values still count from the given one.", "the_layer_alone_in_rev-vdW-DF2": {"copies_by_their_bonds": {"F to 2 Ir": 8, "F to 1 Ir": 6}}, "search": "The learned potential PET-MAD began 18 scans and 40 guesses with the bonds half made, tried tops in 48 further arrangements of the spectators, and refined the lowest. DFT tried 2 of its lowest paths, and a lower one may exist. Moves between sites, of the spectators too, are taken to be faster than the step.", "known_errors": ["Against 15 barriers of small molecules on Ru, Rh, Ir and NiAl, derived from measurements (three are those of functionals that match molecular beams, one of them RPBE), the mean absolute error was 0.41 eV (46% of the mean size) in rev-vdW-DF2, 0.50 (55%) in r²SCAN+rVV10, 0.35 (39%) in optB88-vdW and 0.16 (18%) in RPBE. On average rev-vdW-DF2 put the 7 from the gas 0.56 eV (77%) too low, the 5 splittings on the surface 0.29 eV (31%) too low and the 3 recombinations 0.28 eV (22%) too high. In rev-vdW-DF2, 29 differences between them of over 0.2 eV (0.87 on average) were 58% off, and 86% had the right sign. So rev-vdW-DF2 missed our pass mark (0.2 eV and 25%, with differences under 50% off and 85% right in sign). RPBE met it. Trends between faces are barely tested. No measured case had a halogen, a precursor or a large ligand, or was on Mo or a silicide.", "That check is of clean faces. Among spectators only two values were checked, water's binding among O on Ru and CO's barrier to burning among O on Rh (with 0.44 of a layer, against the measured 0.5), and the mean absolute error was 0.18 eV (20% of the mean size) in rev-vdW-DF2, 0.33 (37%) in r²SCAN+rVV10, 0.18 (21%) in optB88-vdW and 0.27 (30%) in RPBE. These are too few for a pass.", "A lower arrangement may exist. A fragment that is no step's reactant has seldom had such a start.", "Of 161 random states and tops on covered faces, a search twice as long from another seed found one lower by over 0.1 eV for 29 (18%), by 1.12 eV at most, and only a higher one for 25. It found one for 1 of the 2 that had none.", "In 14 random cases with no spin in the narrower cells, VASP's r²SCAN+rVV10 gave the saddles' heights over their two ends within 0.008 eV of this program's on average (1.0% of their mean size), and 0.04 eV at worst."], "outcome": "The top is a saddle that was converged on DFT's forces, with a negative curvature along its mode. DFT relaxations from its two sides gave the structures before and after it. Those could stop at 0.05 eV/Å, so either may be a shelf and no true minimum. The Si–H distance is already 1.97 Å in the minimum before this saddle, which is past what counts as a bond. ", "top_above_the_reactants_eV": {"covered": {"r²SCAN+rVV10": 0.21, "optB88-vdW": 0.36, "RPBE": 0.04}}, "top_above_the_free_molecule_eV": {"covered": {"r²SCAN+rVV10": -1.39, "optB88-vdW": -0.68, "RPBE": 0.81, "signs": "differ, but only by RPBE's"}}, "top_above_the_products_eV": {"covered": {"r²SCAN+rVV10": 1.95, "optB88-vdW": 1.12, "RPBE": 0.74}}, "reaction_energy_eV": {"covered": {"rev-vdW-DF2": -1.18, "r²SCAN+rVV10": -1.75, "optB88-vdW": -0.76, "RPBE": -0.7, "range": "1.05 eV, 96% of their mean size (0.99 eV without RPBE)", "signs": "agree"}}, "entrance": "PET-MAD pressed the molecule through the layer onto the slab and lifted it off in several ways, and DFT relaxed only the highest point of the lowest one or two, with the height of its centre held and springs that keep its bonds from stretching far, which can raise it. A point whose layer then moved by over 0.8 Å is passed over, so the easiest way in may be lower. It lay 3.7 Å from the slab, and at 0.17 eV against the free molecule in rev-vdW-DF2. It was still 1.8 Å above the layer there, so that energy probably comes from bending the molecule or rearranging the layer, which weren't told apart. It may be a real cost of getting ready to bind, or may be the search's.", "rates": {"about": "By transition-state theory, at kT/h over the highest in free energy of the top and the two sides, with no tunnelling, diffusion or count of equivalent paths. Where two fragments meet, a constant is per site, and is to be multiplied by both coverages. The adsorbate's atoms vibrate harmonically on a rigid slab, with imaginary modes and those under 50 cm⁻¹ raised to that, which understates the entropy of what is loosely bound. They leave out the layer's own vibrations and the entropy of its arrangements.", "°C": [200, 300, 400], "forward": {"rev-vdW-DF2_zero_point_change_to_the_top_eV": -0.07, "rev-vdW-DF2_prefactor_over_the_top_at_300_°C_per_s": "1.3e+13", "log10_rate_constant_per_s": {"rev-vdW-DF2": [11.4, 11.7, 12.0], "r²SCAN+rVV10": [11.6, 11.9, 12.1], "optB88-vdW": [10.0, 10.6, 11.0], "RPBE": [13.0, 13.1, 13.1], "range": [3.0, 2.5, 2.1], "range_without_RPBE": [1.6, 1.3, 1.1]}}, "backward": {"rev-vdW-DF2_zero_point_change_to_the_top_eV": 0.0, "rev-vdW-DF2_prefactor_over_the_top_at_300_°C_per_s": "9.3e+13", "log10_rate_constant_per_s": {"rev-vdW-DF2": [-1.1, 1.6, 3.5], "r²SCAN+rVV10": [-6.9, -3.2, -0.6], "optB88-vdW": [1.9, 4.1, 5.6], "RPBE": [5.6, 7.2, 8.2], "range": [12.5, 10.4, 8.8], "range_without_RPBE": [8.8, 7.3, 6.2]}}, "from_the_gas": {"about": "Of an ideal gas that is trapped at every collision, and then either leaves or takes this step, on 15 sites a nm². It assumes a free way to where the path begins, which may be a ready hole in the layer, so the real chance may be orders of magnitude lower.", "collisions_per_site_and_s_at_10_Pa": [10000.0, 9300.0, 8600.0], "log10_chance_per_collision_if_the_way_in_is_free": {"rev-vdW-DF2": [0.0, 0.0, 0.0], "r²SCAN+rVV10": [0.0, 0.0, 0.0], "optB88-vdW": [0.0, 0.0, 0.0], "RPBE": [-13.3, -11.6, -10.4], "range": [13.3, 11.6, 10.4], "range_without_RPBE": [0.0, 0.0, 0.0]}}}, "in_rev-vdW-DF2": {"apart": {"Si2H6*": "Si to 1 Ir; H to 1 Ir (×2)", "H*": "H to 2 Ir", "SiH3SiH2*": "Si to 3 Ir (×2); H to 2 Ir; H to 1 Ir"}, "along_the_path": {"before": {"eV_against_the_top_on_the_structures_mesh": -0.09, "parting_Si1–H2_Å": 1.97, "bonded": "Si to 2 Ir; H to 1 Ir (×2)"}, "top": {"eV_against_the_top_on_the_structures_mesh": 0.0, "parting_Si1–H2_Å": 2.38, "bonded": "Si to 3 Ir; H to 1 Ir (×2)"}, "after": {"eV_against_the_top_on_the_structures_mesh": -0.02, "parting_Si1–H2_Å": 2.6, "bonded": "Si to 2 Ir; H to 2 Ir; H to 1 Ir"}}, "at_the_top": {"bonds_to_the_slab_Å": {"Si1–Ir(s)": [2.41, 2.54, 3.0], "H2–Ir(s)": [1.64], "H3–Ir(s)": [1.67]}, "own_bonds_Å": {"Si1–H3": 1.8, "Si1–H4": 1.49, "Si1–Si5": 2.36, "Si5–H6": 1.49, "Si5–H7": 1.49, "Si5–H8": 1.47}, "bader_charge_e": 0.97, "bader_charges_e": {"Si1": 1.32, "H2": 0.01, "H4": -0.56, "Si5": 2.23, "H6": -0.61, "H7": -0.61, "H8": -0.59}, "work_function_eV": {"the_layer_alone": 7.7, "with_it": 6.82}, "wavenumbers_cm-1": "377i 55 112 160 172 183 225 433 461 483 515 557 605 805 819 878 891 915 1803 1863 2137 2146 2161 2261", "to_the_nearest_spectators_Å": ["H3–F(l) 2.22", "H8–F(l) 2.26", "H2–F(l) 2.29"], "structure_Å": "Si1 0.00 0.00 1.29; H2 1.05 -1.82 0.18; H3 -1.34 1.08 0.78; H4 0.77 0.92 2.18; Si5 -0.93 -1.06 3.19; H6 -1.31 0.21 3.88; H7 0.37 -1.56 3.74; H8 -2.00 -2.06 3.22; Ir(s) -0.73 1.32 -0.75; Ir(s) 1.31 -0.45 -0.68; Ir(s) 1.67 2.11 -0.03; F(l) -3.36 0.20 0.53; F(l) -3.53 -2.31 1.58; F(l) 3.05 -2.53 1.02"}}, "notes": ["In RPBE the reactant lies above the free molecule at this structure, so barriers and rates from that state mean little there."], "doubts": ["Some of these results are doubtful; see the notes after them."], "notes_on_the_results": {"doubts": ["Si2H6* has a pose 1.10 eV lower in rev-vdW-DF2 that counts as broken, though its Si–H distance is only 1.95 Å, so its energy depends on where a bond is taken to end.", "In rev-vdW-DF2 3 of 5 starts of Si2H6* didn't stay as they were. The lowest of those became SiH3SiH* + 2 H*, 1.10 eV below the given state, which may be short-lived.", "On PET-MAD 17 of 56 starts of Si2H6* broke up, so it may split where it reaches the slab, as most of those starts put it in a ready hole in the layer. Its state is only the lowest that stayed whole.", "In rev-vdW-DF2 1 of 3 starts of SiH3SiH2* didn't stay as they were. The lowest of those became SiH3SiH* + H*, 1.32 eV below the given state, which may be short-lived.", "In rev-vdW-DF2 the minimum just after the top is shallow, and lies about 1.39 eV above the products' own states. The way on from there wasn't followed, so the barrier may be too low."]}, "run_times": ["a search for a fragment's layers with the learned potential PET-MAD (98 atoms): 3,313 s on 16 vCPUs (AMD EPYC).", "anneals by molecular dynamics, and relaxations with a learned potential, and not DFT (86 atoms): 99 s on one shared H100.", "relaxations with a learned potential, and not DFT (86 atoms): 2 s on one shared H100.", "rev-vdW-DF2 relaxation of a slab in our DFT code, 5 runs (86 atoms): 62 to 117 s each on 16 vCPUs (AMD EPYC).", "rev-vdW-DF2 single point on a slab in our DFT code, with a search for lower electronic states, 4 runs (86 to 94 atoms): 44 to 679 s each on 16 vCPUs (AMD EPYC).", "a search for a fragment's poses with the learned potential PET-MAD (80 atoms): 322 s on 16 vCPUs (Intel Xeon).", "a search for a fragment's poses among spectators with the learned potential PET-MAD (94 atoms): 760 s on 16 vCPUs (Intel Xeon).", "a search for a step's saddles with the learned potential PET-MAD (94 atoms): 1,901 s on 16 vCPUs (Intel Xeon).", "rev-vdW-DF2 search for a saddle and its ends in our DFT code, with the learned potential PET-MAD choosing the steps, 4 runs (94 atoms): 249 to 1,255 s each on 16 vCPUs (AMD EPYC, Intel Xeon).", "r²SCAN+rVV10 single point on a slab in our DFT code, with a search for lower electronic states, 2 runs (86 to 94 atoms): 422 to 574 s each on 16 vCPUs (Intel Xeon).", "optB88-vdW single point on a slab in our DFT code, with a search for lower electronic states, 2 runs (86 to 94 atoms): 78 to 85 s each on 16 vCPUs (AMD EPYC).", "RPBE single point on a slab in our DFT code, with a search for lower electronic states, 2 runs (86 to 94 atoms): 36 to 52 s each on 16 vCPUs (AMD EPYC).", "rev-vdW-DF2 force constants of an adsorbate by finite differences in our DFT code, 2 runs (94 atoms): 402 to 601 s each on 16 vCPUs (AMD EPYC, Intel Xeon)."]}